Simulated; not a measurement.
{"film": "amorphous In–Ga oxide (In:Ga = 1:2)", "defect": "an oxygen vacancy", "method": "Plane-wave PAW DFT in VASP 6.6.1, with the potentials In_d, Ga_d_GW, Zn, O and H, at 450 eV, in a periodic amorphous cell of about 72 metal atoms, made self-consistent at the one k-point (¼, ¼, ¼). Each run begins with a rough one in PBEsol, which in a charged cell gives a BRMIX warning, as it starts from neutral atoms. Every run is a single point at a structure that r²SCAN relaxed in our DFT code, in a cell that a learned potential had quenched. A defect's structure is a minimum from a search about one site. It needn't be the lowest there, nor its charge the stable one. The cell has one defect for about 100 O, and a uniform background cancels any charge. Its O are matched to the perfect film's by the least movement, which also names any vacant site, and a distance from the defect is from the nearest of that site and its H. r²SCAN and LAK are meta-GGAs, and HSE06 is a screened hybrid. A shift is a core electron's binding energy, as XPS sees it, less its element's mean in the perfect cell. An initial-state shift has no hole, and is that of the depth of r²SCAN's 1s level, for the metals too. A shift with the hole comes from the cost in total energy of taking an electron from one atom's O 1s, In 3d, Ga 2p or Zn 2p shell and out of the cell, while the valence electrons relax, without spin, and the atoms and the other core electrons are held. That cost less the 1s level's depth is set against its mean over eight O, or two atoms of that metal, drawn at random from the perfect cell, and the difference is added to the initial-state shift. A defect's cell is aligned with the perfect one on the levels of the half of the atoms that lie furthest from the defect. The atoms described are any hydroxyl's O, the nearest metal to any H on metal and, where electrons are trapped, the nearby metal or pair of metals whose spheres gain most s electrons in r²SCAN. Beside an H, those must also match the metals that hold the electrons in our DFT code. If that leaves no O or no metal, the most changed one is added, which is that within 4 Å whose 1s level the defect moves most, up or down. In, Ga and Zn count as bonded to O within 2.65, 2.35 and 2.5 Å, and to H within 2.45, 2.2 and 2.25, and H to O within 1.3.", "film's_making": "The film is modelled by 8 cubic, periodic and stoichiometric cells of 180 atoms, with no surface and no hydrogen of their own. A learned potential cooled each from a melt, at 10 K/ps from 1,900 to 700 K, at no pressure. r²SCAN relaxed the cells to zero pressure, though a cube keeps a shear stress of about 1 GPa, and aged them: it put a vacancy (neutral, and +2) or a proton at each O, or a hydride beside each metal atom, relaxed, undid that and relaxed again, and kept any form that was over 0.04 eV lower with no O–O or metal–metal bond. A wider search can still find lower ones. A sputtered or ALD film isn't made so, and its structure may differ.", "known_errors": "An initial-state shift can have the wrong sign beside a defect: in our first 450 or so defects, r²SCAN's hole added 0.4 to 1.0 eV at a hydroxyl, and took 0.3 to 1.0 eV from a metal with trapped electrons, 0.2 ± 0.1 from a hydride's metal and 0.1 ± 0.2 from an O beside a vacancy. Beside a charged defect that was alone, with no free carriers, the shifts would be roughly 0.2 eV higher for each positive charge and lower for each negative one, which can be 100% of them, and that isn't added. The few drawn atoms leave the zero of the shifts with a hole unsure by about 0.04 eV, or 8% of a shift of 0.5 eV. In five defects' cells, a cutoff of 600 eV or four k-points moved r²SCAN's shifts by at most 0.01 eV, or 2% of their mean size. Between gases, such shifts were within about 5% of those of PySCF with all electrons, though each metal had only two or three gases. No larger cell was tried, and no second code has repeated a film.", "lab_check": "Against hydroxyls' measured O 1s shifts in eight crystalline hydroxides and oxyhydroxides, r²SCAN's were 14% (0.16 eV) off on average, mostly too small, which passes our bar of 25%. LAK's and HSE06's were 12% off. In amorphous InGaZnO₄, ZnGa₂O₄ and ZnAl₂O₄, seven separations of O 1s from a metal's line, less the same in that metal's own oxide, were 92% (0.23 eV) off in r²SCAN, which misses that bar, though the sources themselves scatter by 0.1 to 0.3 eV. The shifts of metal–metal bonds in GaSe and InSe had the right sign and were 33% too small, but are too few for a test. No shift at a vacancy or a hydride was checked.", "series": "XPS shifts: oxygen vacancies in amorphous In–Ga oxide (In:Ga = 1:2)", "cell": {"name": "cell 3, site 99", "atoms_with_no_defect": "In24 Ga48 O108", "side_Å": 12.97, "film's_density_g/cm³": 5.82}, "charge": "0", "metals_about_the_vacant_site_in_the_perfect_film": "Ga3", "atoms_within_4_Å_of_the_defect_or_described_below,_by_their_numbers_in_this_cell,_xyz_in_Å": "the vacant site: 0.00 0.00 0.00; Ga 30: 0.47 1.45 -0.09; Ga 62: 1.11 -1.13 -0.43; O 72: -1.49 1.15 -0.25; Ga 59: -2.37 0.33 1.10; O 173: -1.23 -0.42 2.35; O 78: 0.25 -2.03 -1.89; O 168: 0.23 2.35 1.56; O 156: 0.28 2.70 -1.53; In 3: 0.49 0.86 2.96; O 138: 2.97 -0.73 -0.84; O 75: 2.35 -0.02 2.16; O 132: 1.52 -2.82 0.44; O 152: 2.50 2.04 0.07; O 109: -1.52 -2.96 0.19; O 136: -0.61 0.73 -3.20; Ga 61: 3.28 0.42 0.60; In 7: -1.76 2.04 -2.08; Ga 58: -1.47 -2.84 -1.67; O 139: -3.48 -0.96 0.30", "atoms": [{"line": "O 1s of atom 156", "is": "the most changed O within 4 Å", "neighbours_(and_how_many_O_each_metal_has)": "Ga at 1.80 Å (4 O), Ga at 1.92 Å (4 O), In at 2.22 Å (6 O)", "from_the_defect_Å": 3.12, "in_the_perfect_film": "Ga at 1.81 Å (4 O), Ga at 1.83 Å (4 O), In at 2.21 Å (5 O)", "moved_from_there_Å": 0.13, "initial-state_shift_in_r²SCAN_eV": -0.08, "of_which_the_change_from_the_perfect_film_eV": -0.54, "shift_with_the_hole_eV": {"r²SCAN": -0.05, "LAK": -0.03, "HSE06": -0.08}}, {"line": "Ga 2p of atom 62", "is": "a metal with a share of the trapped electrons", "neighbours": "O at 1.92, 1.94 and 1.95 Å; nearest metal Ga at 2.68 Å", "from_the_defect_Å": 1.64, "in_the_perfect_film": "O at 1.85, 1.85, 1.85 and 1.88 Å; nearest metal Ga at 3.08 Å", "moved_from_there_Å": 0.31, "s_electrons_gained_in_r²SCAN": 0.12, "initial-state_shift_in_r²SCAN_eV": -0.2, "of_which_the_change_from_the_perfect_film_eV": -0.27, "shift_with_the_hole_eV": {"r²SCAN": -0.67, "LAK": -0.69, "HSE06": -0.73}}], "other_atoms_within_4_Å": {"columns": "the atom (and its neighbours), its distance from the defect in Å, its initial-state shift in r²SCAN, and the change in that from the perfect film, in eV", "rows": ["Ga 30 (4 O) 1.53 -0.38 -0.37", "O 72 (InGa2, was In2Ga) 1.89 -0.55 -0.27", "Ga 59 (4 O) 2.63 0.01 -0.18", "O 173 (InGa2) 2.68 0.14 -0.06", "O 78 (Ga3) 2.79 0.03 -0.24", "O 168 (In2Ga) 2.83 -0.58 0.00", "In 3 (5 O, was 6 O) 3.12 -0.06 0.16", "O 138 (Ga3) 3.17 -0.19 -0.37", "O 75 (InGa2) 3.20 -0.48 -0.10", "O 132 (InGa2) 3.23 -0.24 -0.29", "O 152 (InGa2) 3.23 -0.18 -0.43", "O 109 (InGa2) 3.34 0.27 -0.15", "O 136 (In2Ga) 3.34 -0.84 -0.30", "Ga 61 (4 O, was 5 O) 3.36 -0.38 -0.12", "In 7 (6 O, was 5 O) 3.41 -0.58 -0.26", "Ga 58 (5 O) 3.61 0.13 -0.13", "O 139 (InGa2) 3.62 0.17 -0.12"]}, "initial-state_shifts_in_r²SCAN_of_the_cell's_107_O": {"mean_change_from_the_perfect_film_of_the_12_within_4_Å_eV": -0.24, "greatest_eV": {"here": 0.99, "at_the_same_sites_in_the_perfect_film": 1.06}, "number_over_+0.8_eV": {"here": 1, "at_the_same_sites_in_the_perfect_film": 1}}, "mean_seconds_for_one_hole_on_16_vCPUs,_with_the_last_two_starting_from_r²SCAN's_orbitals": {"the start in PBEsol": 176, "r²SCAN": 280, "LAK": 351, "HSE06": 2112}, "run_times": ["r²SCAN ground state, with core levels and field gradients, in VASP, 2 runs (179 to 180 atoms): 896 to 1,068 s each on 16 vCPUs (AMD EPYC, Intel Xeon).", "single points with a core hole in r²SCAN, then LAK, then HSE06, in VASP, 2 runs (179 atoms): 2,685 to 3,157 s each on 16 vCPUs (AMD EPYC, Intel Xeon).", "LAK ground state, with core levels and field gradients, in VASP (179 atoms): 931 s on 16 vCPUs (AMD EPYC).", "HSE06 ground state, with core levels and field gradients, in VASP (179 atoms): 3,138 s on 16 vCPUs (Intel Xeon)."]}